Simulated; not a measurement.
{"formula": "YSnF7", "space_group": "P2_1/c", "property": "point defect", "of": {"defect": "Mg on Y's site"}, "method": {"name": "r²SCAN supercell at one k-point, searched from several starting structures in PBEsol, corrected for its size, and set against HSE06's band edges", "program": "VASP 6.6.1, with our DFT code for the band edges and the permittivity, and pydefect 0.10.1 for the correction", "known_error": "Twenty-four acceptors' levels were 0.26 eV from measured ones on average, and mostly too deep, and localised holes were up to 0.8 eV too deep; formation energies were 0.5 eV off for Schottky and Frenkel pairs, nearly all in halides, and a like calculation of neutral oxygen vacancies was 0.8 eV off."}, "notes": ["Charges from +1 to −1 were calculated, in a supercell of 72 atoms whose images lie 10.5 Å apart. There, at one mean-value k-point, away from Γ, VASP relaxed eleven defect structures with PBEsol, and then, with r²SCAN, the best at each charge that the defect held. A relaxation stops, often at its first step in the second functional, once it is predicted to gain under 4 meV more in the first or 8 meV in the second, and that gain is counted. One that runs out of steps may have up to 50 meV left. The size correction (after Kumagai and Oba) uses a static permittivity of 5.8 to 6.6 by axis.", "The remaining notes are on the crystal's structure and ground state.", "The gap of a halide in r²SCAN is typically 25 to 35% too narrow, by our tests."], "caution": "Some of these results are doubtful; see the notes after them.", "structure": {"cell": {"a": 8.868, "b": 5.563, "c": 11.966, "beta": 117.62}, "sites": [["Y", "4e", 0.1866, 0.2416, 0.2654], ["Sn", "4e", 0.2719, 0.7433, 0.0431], ["F", "4e", 0.0226, 0.7415, 0.9462], ["F", "4e", 0.0327, 0.5864, 0.7332], ["F", "4e", 0.2558, 0.5448, 0.1741], ["F", "4e", 0.2723, 0.0252, 0.1426], ["F", "4e", 0.2782, 0.055, 0.4553], ["F", "4e", 0.2908, 0.5492, 0.4171], ["F", "4e", 0.479, 0.2268, 0.3605]], "relaxed_in": "r²SCAN", "starting_structure": "a calculated one from the Materials Project"}, "values": {"host_band_gap_eV": 7.67, "stable_charges": [0, -1], "further_charges_may_be_stable": true, "transition_levels": [{"charges": "0/-1", "above_valence_band_eV": 3.4, "below_conduction_band_eV": 4.27, "kind": "hole localised at the defect"}], "formation_energy_with_fermi_level_at_valence_band_top_eV": {"+1": 1.38, "0": 1.34, "-1": 4.74}, "formation_energy_with_fermi_level_in_mid_gap_eV": 0.9, "growth_for_these_energies": {"favours_the_defect": "most", "chemical_potentials_from_elements_at_0_K_eV": {"Mg": -10.08, "Y": -15.28}, "in_equilibrium_with": ["F₂ gas at 1000 K and 1 bar", "solid MgSnF₆ from the Materials Project"]}, "unpaired_electrons": {"0": 1, "-1": 0}, "capture_of_a_carrier": {"charge_before": 0, "captures": "electron", "zero_phonon_line_eV": 4.27, "relaxation_energy_eV": 2.39, "mean_phonon_energy_meV": 42, "huang_rhys_factor": 56.6, "classical_barrier_to_nonradiative_capture_eV": 0.37, "emission_peak_if_radiative_eV": 1.87, "emission_width_at_300_K_eV": 0.91}}, "ground_state": {"method": "r²SCAN", "program": "our DFT code", "energy_above_hull_meV_per_atom": 0, "magnetic_order": "none"}, "notes_on_the_results": {"notes": ["Aligned by the mean electrostatic potential, HSE06's valence-band top lies 1.08 eV below r²SCAN's, and its conduction-band bottom 0.35 eV above r²SCAN's, whose gap is 6.24 eV with the supercell's settings. These values leave out spin–orbit coupling, which hardly changes the ground state's gap. Unless it is said below, a deep level stays put while those edges move, so its depth changes by that edge's shift.", "At the level (0/−1) the hole is localised on a single F (one with 1 Mg and 1 Y neighbours). Its energy is taken from the orbital that it empties, in the distorted cell with that orbital filled, since r²SCAN would spread it out, and moves with the valence-band top from r²SCAN to HSE06. It isn't known whether the defect can turn positive, since no starting structure put a second hole into the first one's distortion.", "At a charge of −1, it has 8 F at 2.01 to 2.43 Å, where Y had 8 F at 2.17 to 2.35 Å. At a charge of 0 the defect has the localised hole. 80% of its orbital is on one F, with 16% on another F nearby. The first F's bond to Mg, of 2.01 Å, lengthens by 0.10 Å, and its bond to Y, of 2.18 Å, lengthens by 0.57 Å. The F moves 0.42 Å relative to those neighbours.", "At a charge of 0 the defect can capture an electron from the conduction-band bottom, which frees 4.27 eV. The atoms then move, by 5.1 amu^½ Å in mass-weighted distance, and give 2.39 eV to phonons, so the emission peaks at 1.87 eV. Of that relaxation, 0.58 eV is the correction for the cell's size, mostly for the ions' polarisation beyond it. The motion and its forces are only those within the cell. By the forces that set off that motion, the phonons' mean energy is 42 meV, and so the Huang–Rhys factor is 57. That makes the band 0.75 eV wide at half its height in the cold, and 0.91 eV at 300 K. The two states' parabolas cross 0.37 eV up, which is the classical barrier to capture without light. Any error in HSE06's gap passes into these energies. Stiff modes rule the phonons' mean energy, so the Huang–Rhys factor is a lower bound. The electron is taken from its band's edge, though by this method it first traps itself in this crystal, by 1.49 eV, which would lower the zero-phonon line by as much. In our tests in GaN, this method's emission peaks were 0.15 to 0.9 eV too low.", "By this method a hole also traps itself in the perfect crystal, by 1.95 eV, so no more than the rest of its depth binds it to the defect.", "F₂ is taken as no richer than at 1000 K and 1 bar, and all else is at 0 K. With the Fermi level less than 2.93 eV below the conduction-band bottom its energy is below zero, so it would form until it had pushed the Fermi level back.", "Only the nearest neighbours are listed, so longer bonds may be left out. HSE06 often makes so wide a gap too narrow, by a few tenths of an eV or, in the widest, by over 2 eV, so levels may lie further from one edge or both than is given, and one just inside the true gap may be missed. The edges' error also passes into the formation energies of charged states, and of those with a shallow or localised carrier."]}, "run_times": {"this_property": ["Our DFT code, r²SCAN single point (36 atoms, 24 k-points): 19 s on 4 vCPUs (Intel Xeon).", "Our DFT code, HSE06 single point (36 atoms, 12 k-points): 1.7 min on 16 vCPUs (Intel Xeon).", "Our DFT code, r²SCAN single point with band energies (36 atoms, 48 k-points, bands at 4 k-points): 18 s on 16 vCPUs (Intel Xeon).", "Our DFT code, r²SCAN DFPT Γ-point phonons, permittivity and Born charges with their ground state (36 atoms, 24 k-points, further k-points of its own for the field's response): 2.0 min on 16 vCPUs (AMD EPYC).", "pydefect, finite-size charge corrections, 19 runs: 2 to 3 s each on 4 vCPUs (AMD EPYC), summing to 44 s.", "Its runs, timed or not, include those on the perfect crystal, and any on an element, but not those behind its hull of competing phases."]}}